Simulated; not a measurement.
{"formula": "NpPd2Si2", "space_group": "I4/mmm", "property": "orbital make-up of the electronic states", "method": {"name": "r²SCAN, with Löwdin's projections of the states", "program": "our DFT code", "known_error": "In our tests on 61 crystals, our DFT code and VASP agreed within 0.05 eV on a centre and 1 point on a share nine times in ten, but another choice of orbitals often changes a share by 10 to 60% of itself, and typically moves a centre by 0.1 eV, or by 0.3 for an early metal's d and 0.7 for a metal's p."}, "notes": ["Our DFT code projects the states on free atoms' orbitals, made orthogonal by Löwdin's method, and our own script averages over energy, so counts and shares are approximate.", "A shell's centre is the mean energy of the middle 80% of its filled states, over all its element's atoms, and its marks are the means around their 10% and 90% points. Its count includes its share of the bonds, so a formally empty shell has one too.", "Energies are from the Fermi level, and states are counted down to −12 eV, or −17 for Np 6d and Si 3p. A shell may have gaps between its marks, so its centre is a mean and needn't be a level. Weight in a distant band can pull a mark far out, and the centre too.", "In reality the 5f states of Np are much changed by spin–orbit coupling and by correlation, which are left out, so their figures are only a rough guide.", "Densities of states are of both spins, and are converged to about 5%, except beside narrow peaks and in dips. Those at the Fermi level are averaged over about 0.1 eV, so beside a steep edge they take in its tail.", "The rest of the states lies in shells that aren't named, such as most elements' outer s, or in no orbital, as between the atoms. Most metals' empty p shells aren't projected on, so their neighbours' counts and shares take in part of that weight.", "The d shell of Np is wide enough to take in part of the neighbours' states, so its weight in the filled states and at the Fermi level can be too high.", "The remaining notes are on the crystal's structure and ground state.", "A partly filled 5f shell has several states in r²SCAN, and a calculation can end in one that is up to 0.1 eV per atom above the lowest, with another gap and another ranking of the magnetic orders. In our tests, r²SCAN's volumes for metals with moments on uranium, plutonium or americium ran from 6% too small to 15% too large.", "The ground state's moments on neptunium are the spins alone, without the orbital moments that spin–orbit coupling brings. The real moments on neptunium, and their order, may be quite different, and in many such metals they vanish.", "DFT can miss strong correlation in the 5f bands of neptunium, so the real states at the Fermi level may be quite different.", "r²SCAN can give a metal moments that are too large, or that the real one lacks, and can choose the wrong order."], "caution": "The crystal's structure or ground state is in some doubt; see the notes after the results.", "structure": {"cell": {"a": 4.161, "c": 10.06}, "sites": [["Np", "2a", 0, 0, 0], ["Pd", "4d", 0, 0.5, 0.25], ["Si", "4e", 0, 0, 0.3836]], "relaxed_in": "r²SCAN", "starting_structure": "a calculated one from the Materials Project"}, "values": {"filled_shells": {"Np 6d": {"electrons_per_atom": 2.4, "centre_eV": -2.93, "lower_mark_eV": -8.3, "upper_mark_eV": -0.4}, "Np 5f": {"electrons_per_atom": 4.1, "centre_eV": -0.81, "lower_mark_eV": -1.7, "upper_mark_eV": -0.5}, "Pd 4d": {"electrons_per_atom": 9.2, "centre_eV": -3.79, "lower_mark_eV": -5.5, "upper_mark_eV": -1.8}, "Si 3p": {"electrons_per_atom": 2.8, "centre_eV": -3.47, "lower_mark_eV": -6.4, "upper_mark_eV": -0.6}}, "states_at_the_fermi_level_per_eV_per_atom": 0.56, "mean_states_per_eV_per_atom_in_ranges_from_the_fermi_level": {"−1.5 to 0 eV": 1.08, "−0.3 to 0 eV": 0.67, "0 to 0.3 eV": 0.48, "0 to 1.5 eV": 0.66}, "shares_at_the_fermi_level_percent": {"Si 3p": 26, "Pd 4d": 25, "Np 6d": 21, "Np 5f": 18, "the rest": 10}, "states_at_the_fermi_level_per_eV_per_atom_of_its_element": {"Np 6d": 0.58, "Np 5f": 0.51, "Pd 4d": 0.35, "Si 3p": 0.36}}, "ground_state": {"method": "r²SCAN", "program": "our DFT code", "energy_above_hull_meV_per_atom": 0, "magnetic_order": "antiferromagnetic"}, "notes_on_the_results": {"notes": ["Within 1.5 eV of the Fermi level the density of states, per eV and atom and averaged over about 0.1 eV, is highest (2.29) at −0.75 eV. It stays above half of that from −0.97 to −0.48 eV. Within 1.5 eV of the Fermi level it is lowest (0.35) at +0.50 eV.", "The remaining notes are on the crystal's structure and ground state.", "Learned potentials relaxed some other structures of this formula and put them higher, and DFT didn't calculate them, so one may still be lower.", "In its magnetic order, a distortion strains the crystal by up to 0.7%, which is averaged out in the structure that is given."]}, "run_times": {"this_property": ["Our DFT code, r²SCAN single point with density of states (10 atoms, 9×9×9 k-mesh, 17×17×17 k-mesh for the density of states, spin-polarised): 5.4 min on 32 vCPUs (AMD EPYC)."]}}